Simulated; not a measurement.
{"material": "amorphous Hf₅₀Mg₂₈Zr₂₂ oxide", "nominal_atomic_percent": {"Hf": 18.38, "Mg": 10.29, "O": 63.24, "Zr": 8.09}, "how_its_cells_were_made": "The learned potential PET-MAD-S 1.6 cooled 6 melts of about 99 atoms (starting temperature 4100 to 4500 K) at 94 to 270 K/ps, with its pressure corrected to DFT's, to 45% of their starting temperature, and then to 300 K in a few ps. VASP, in r²SCAN+rVV10 without spin, then relaxed each glass's atoms and volume at 0 K. Springs kept the hot anions from pairing. So fast a quench leaves more disorder than a real glass has, and the composition may really crystallise or unmix.", "cell": "Number 1 of 6. One cell's values scatter about the glass's.", "atoms_in_the_cell": {"Hf": 18, "Mg": 10, "O": 62, "Zr": 8}, "structure": {"method": "A learned potential's quench, last relaxed in r²SCAN+rVV10 by our DFT code.", "cubic_cell_side_angstrom": 10.614, "positions_angstrom": {"Hf": [[10.46, 3.92, 9.76], [1.25, 9.14, 4.33], [5.77, 2.98, 9.16], [4.47, 7.84, 0.06], [7.29, 6.1, 9.73], [8.4, 8.81, 4.9], [4.46, 4.04, 4.16], [3.09, 1.98, 0.53], [9.83, 6.44, 7.65], [6.25, 8.69, 7.95], [1.9, 4.05, 6.34], [6.82, 3.7, 6.3], [0.82, 1.36, 8.06], [6.0, 0.67, 6.01], [1.87, 1.82, 3.69], [9.78, 5.51, 4.47], [3.29, 6.97, 6.87], [4.97, 4.89, 1.17]], "Mg": [[2.72, 4.54, 9.37], [4.95, 8.47, 4.52], [8.39, 1.05, 8.54], [8.07, 4.01, 1.79], [9.99, 7.26, 1.98], [1.12, 10.1, 0.83], [0.93, 4.16, 1.83], [3.8, 10.17, 2.62], [0.61, 9.22, 7.14], [6.16, 0.26, 10.57]], "O": [[7.51, 9.93, 9.14], [2.93, 5.54, 5.15], [7.18, 10.32, 1.66], [10.02, 10.44, 8.2], [5.98, 6.63, 0.95], [5.16, 9.4, 9.65], [1.63, 3.41, 0.12], [10.47, 1.74, 3.39], [0.83, 4.52, 3.81], [5.91, 2.38, 4.73], [8.83, 8.75, 2.85], [7.09, 1.81, 9.8], [2.49, 0.11, 4.39], [0.14, 7.95, 8.55], [6.74, 4.52, 8.11], [9.05, 5.25, 9.03], [8.76, 5.73, 2.8], [8.22, 7.59, 0.33], [8.1, 7.53, 8.25], [0.42, 9.84, 2.68], [9.8, 3.98, 0.93], [9.81, 2.37, 8.77], [1.84, 0.75, 9.85], [8.13, 0.35, 4.25], [0.95, 5.59, 9.15], [5.73, 3.6, 2.53], [4.98, 7.81, 6.39], [1.76, 3.14, 8.16], [4.23, 3.66, 10.37], [9.71, 0.02, 0.36], [8.63, 3.82, 5.14], [4.91, 10.3, 7.34], [4.09, 5.61, 2.84], [1.24, 6.16, 1.52], [3.02, 7.95, 8.65], [10.23, 9.64, 5.46], [2.06, 10.52, 7.37], [5.29, 10.49, 4.2], [2.73, 8.96, 0.26], [5.51, 2.39, 7.23], [9.01, 6.99, 5.77], [3.41, 6.1, 0.06], [0.12, 8.3, 0.44], [7.87, 1.66, 6.61], [8.07, 2.11, 2.34], [4.35, 1.3, 9.58], [2.88, 3.16, 2.44], [4.85, 1.1, 1.53], [0.19, 5.15, 6.42], [7.19, 9.56, 6.31], [2.28, 0.75, 1.89], [5.65, 7.01, 9.03], [1.74, 7.97, 6.11], [6.73, 7.94, 3.98], [3.02, 2.88, 5.1], [0.51, 2.12, 6.04], [3.03, 8.19, 3.62], [0.37, 7.21, 3.83], [5.0, 8.78, 1.8], [6.76, 4.39, 0.15], [3.2, 5.1, 7.57], [5.69, 4.95, 5.35]], "Zr": [[6.3, 1.41, 2.89], [9.21, 0.24, 2.28], [1.55, 7.22, 10.22], [3.38, 10.23, 8.85], [6.97, 8.24, 2.03], [9.33, 1.88, 5.12], [2.21, 6.33, 3.37], [9.26, 9.05, 9.68]]}}, "density": {"method": "The volume that VASP's r²SCAN+rVV10 gave after the learned potential's quench.", "known_error": "It was 4% from the measured density (root mean square) in 45 oxide glasses and dense films.", "g_per_cm3": 7.19}, "thermal_conductivity": {"method": "Calculated by the harmonic theory of Allen and Feldman, in r²SCAN+rVV10 without spin, by our plane-wave PAW DFT code. That relaxed the cell's atoms again at its volume, to 0.003 eV/Å, and found its force constants by perturbation theory, at 500 eV and Γ. They were interpolated to 4×4×4 wavevectors, with the long-ranged forces of the Born charges. A mode's diffusivity sums its couplings to the others by the heat flux, and we gave that sum's delta function a Gaussian's standard deviation of 1.2 meV, which is four spacings of the lower half of the modes. The modes have Bose–Einstein statistics, and the structure is frozen at every temperature. Anharmonicity, the long free paths of sound waves, any electrons' heat and a film's interfaces are left out.", "known_error": "It usually reads low, and it failed its check on films. For about 55 bulk oxide glasses at room temperature, it gave a median 0.8 of the measured value, and 0.65 to 1.1 for eight in ten. About a quarter of those were measured as diffusivities, which we multiplied by our own heat capacities. For 19 oxide and nitride films the median was 0.8 too, but that range was 0.5 to 1.6, and it predicted the changes between one laboratory's films no better than assuming none. In–Zn and In–Ga–Zn oxides read 0.45 to 0.75, and no oxide of Hf or Zr could be checked. Other temperatures are nearly unchecked, and the cold values can be much lower still, as Si₃N₄'s was at 100 K.", "at_300_k_w_per_m_k": 0.846, "along_x_y_and_z_at_300_k_w_per_m_k": [0.838, 0.812, 0.888], "by_temperature_w_per_m_k": {"100 K": 0.395, "150 K": 0.563, "200 K": 0.69, "250 K": 0.781, "300 K": 0.846, "400 K": 0.925, "500 K": 0.969, "600 K": 0.995}}, "dielectric_response": {"method": "Perturbation theory in r²SCAN+rVV10 by our DFT code, on a shifted 2×2×2 mesh, with the ions' part from the harmonic modes at Γ. One soft mode can dominate that part in a cell.", "known_error": "These weren't themselves checked against measurements. In 356 oxide cells both constants were a median 2% above those of a method in VASP, whose static constant erred by about 25% against measured oxides. That one was 1.6 to 1.8 times too high for five of nine films with much La or Zr, and only 0.4 to 0.6 of the four highest measured constants, those of Nb₂O₅, SrTa₂O₆, LaLuO₃ and a bismuth borate.", "electronic_dielectric_constant": 4.06, "static_dielectric_constant": 16.4, "mean_born_charges_e": {"Hf": 4.76, "Mg": 2.16, "O": -2.36, "Zr": 4.88}}, "notes_on_the_results": {"remarks": ["1 of the 6 melts showed Bragg peaks at first, and ended amorphous only when cooled again, faster."]}, "run_times": ["r²SCAN+rVV10 relaxation, perturbation theory with a field and Allen–Feldman sums in our DFT code (98 atoms): 682 s on 16 vCPUs (AMD EPYC)."]}